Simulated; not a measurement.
{"formula": "Sc3Zr2S8", "space_group": "C2/m", "property": "relaxed structure and formation energy", "method": {"name": "r²SCAN", "program": "dft", "known_error": "On compounds other than oxides and halides in our tests, it missed measured formation enthalpies by 0.06 eV per atom and volumes by 1.6% on average. Its competing phases and elements may have used any of our builds. Put on one zero, their energies agreed within 0.13 meV per atom in nine of ten, but about one magnetic run in fifty ended in another state."}, "notes": ["A learned potential took the relaxation's first steps, and DFT finished it. No distortion of lower symmetry was looked for, except any that an order of spins or orbitals brings, so the crystal may be unstable against one.", "The hull is built from a list of measured and predicted phases of these elements, in the same method. Most of those were relaxed by a learned potential and then loosely by DFT, which in a few left the potential's cell as it was.", "In our tests the cohesive energies of 22 transition metals missed by 0.4 eV per atom on average, and a compound carries its elements' errors in proportion.", "The states at the Fermi level are averaged over about 0.1 eV.", "A label such as Sc1 counts that element's sites, in the structure's order.", "The formation energy is relative to hcp Sc (ferromagnetic in r²SCAN, unlike the real metal; the moments lower that metal by about 40 meV per Sc atom), ω-Zr (lower in r²SCAN than its usual form) and orthorhombic S₈.", "Our list of phases has no other structure of this formula, so none was compared."], "structure": {"cell": {"a": 12.046, "b": 7.419, "c": 6.315, "beta": 91.31}, "sites": [["Sc", "2a", 0, 0, 0], ["Sc", "4h", 0, 0.2514, 0.5], ["Zr", "4i", 0.2692, 0, 0.006], ["S", "4i", 0.12, 0, 0.6763], ["S", "4i", 0.3868, 0, 0.3314], ["S", "8j", 0.1323, 0.236, 0.169]], "relaxed_in": "r²SCAN", "before_relaxation": {"source": "a calculated one from the Alexandria database", "space_group": "C2/m", "cell": {"a": 12.116, "b": 7.42, "c": 6.341, "beta": 91.44}, "sites": [["Sc", "2a", 0, 0, 0], ["Sc", "4h", 0, 0.2512, 0.5], ["Zr", "4i", 0.2678, 0, 0.0069], ["S", "4i", 0.1197, 0, 0.6764], ["S", "4i", 0.3867, 0, 0.3314], ["S", "8j", 0.1321, 0.2368, 0.1697]]}}, "values": {"formation_energy_eV_per_atom": -1.963, "energy_above_hull_meV_per_atom": 79, "cohesive_energy_eV_per_atom": 5.59, "band_gap_eV": 0.0, "states_at_fermi_level_per_eV_per_atom": 0.22, "unenhanced_sommerfeld_coefficient_mJ_per_K2_per_mol_of_atoms": 0.52, "density_g_per_cm3": 3.38, "volume_Å3_per_atom": 21.7, "magnetic_order": "none", "dimensions_of_bonding": 3, "is_polar": false, "nearest_neighbours_Å": {"Zr–S": 2.47, "Sc–S": 2.52}, "neighbours": {"Sc1": "6 S (2 at 2.53 and 4 at 2.58 Å) and 2 Zr at 3.24 Å [ScS₆ octahedron, angles 85 to 95°]", "Sc2": "6 S (2 at 2.52, 2 at 2.59 and 2 at 2.66 Å) [ScS₆ octahedron, angles 86 to 93°]", "Zr": "6 S at 2.47 to 2.72 Å and 1 Sc at 3.24 Å [ZrS₆ octahedron, uneven bonds, angles 83 to 100°]", "S1": "3 Sc (1 at 2.53 and 2 at 2.59 Å) and 1 Zr at 2.72 Å", "S2": "1 Zr at 2.47 Å and 2 Sc at 2.52 Å", "S3": "2 Zr at 2.56 and 2.63 Å and 2 Sc at 2.58 and 2.66 Å"}, "shortest_distances_of_other_pairs_Å": {"Sc–Sc": 3.67, "Zr–Zr": 3.74}, "lowest_mixture_of_other_formulas": [{"formula": "Sc2S3", "space_group": "Fddd", "share_of_atoms": 0.577, "formation_energy_eV_per_atom": -2.197, "structure_is_from": "the Materials Project"}, {"formula": "Zr5S8", "space_group": "R-3m", "share_of_atoms": 0.25, "formation_energy_eV_per_atom": -1.854, "structure_is_by_analogy": true}, {"formula": "ZrS2", "space_group": "P-3m1", "share_of_atoms": 0.173, "formation_energy_eV_per_atom": -1.793, "structure_is_from": "the Materials Project"}], "energy_above_that_mixture_meV_per_atom": 79}, "notes_on_the_results": {"notes": ["Through its 6 S, Sc1 shares faces with 2 Zr, edges with 4 Sc, and corners with 4 Zr. Through its 6 S, Sc2 shares edges with 4 Sc, and corners with 8 Zr. Through its 6 S, Zr shares a face with 1 Sc, edges with 2 Zr, and corners with 10 Sc.", "No lower state came from starting with parallel spins."]}, "run_times": {"relaxation_and_ground_state": ["The learned potential PET-MAD, first guess at the structure, which DFT may not use (13 atoms): 12 s on 4 vCPUs (AMD EPYC).", "r²SCAN single point, 2 runs (13 atoms): 11 s (135 k-points, light settings) and 12 s (30 k-points, spin-polarised) on 4 vCPUs (AMD EPYC).", "r²SCAN single point, 3 runs (13 atoms): from 7 s (135 k-points, spin-polarised, light settings) to 13 s (320 k-points) on 16 vCPUs (AMD EPYC), summing to 31 s.", "r²SCAN relaxation (13 atoms, 126 k-points, 5 steps): 13 s on 16 vCPUs (AMD EPYC).", "r²SCAN single point with band energies (13 atoms, 160 k-points, bands at 216 k-points): 12 s on 16 vCPUs (AMD EPYC).", "Together these used 17 vCPU-minutes."]}}